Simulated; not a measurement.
{"formula": "RuP4", "space_group": "P2_1/c", "property": "relaxed structure and formation energy", "method": {"name": "r²SCAN", "program": "dft", "known_error": "On compounds other than oxides and halides in our tests, it missed measured formation enthalpies by 0.06 eV per atom and volumes by 1.6% on average. Its competing phases and elements may have used any of our builds. Put on one zero, their energies agreed within 0.13 meV per atom in nine of ten, but about one magnetic run in fifty ended in another state."}, "notes": ["A learned potential took the relaxation's first steps, and DFT finished it. No distortion of lower symmetry was looked for, except any that an order of spins or orbitals brings, so the crystal may be unstable against one.", "The hull is built from a list of measured and predicted phases of these elements, in the same method. Most of those were relaxed by a learned potential and then loosely by DFT, which in a few left the potential's cell as it was.", "In our tests the cohesive energies of 22 transition metals missed by 0.4 eV per atom on average, and a compound carries its elements' errors in proportion.", "A label such as P1 counts that element's sites, in the structure's order.", "The formation energy is relative to hcp Ru and black P (measured enthalpies usually start from red P or else from white P, which lies higher).", "The relaxed crystal is itself among the listed phases, one from the Materials Project."], "structure": {"cell": {"a": 4.703, "b": 4.691, "c": 7.122, "beta": 99.49}, "sites": [["Ru", "2a", 0, 0, 0], ["P", "4e", 0.2151, 0.1911, 0.7485], ["P", "4e", 0.3797, 0.6493, 0.0888]], "relaxed_in": "r²SCAN", "before_relaxation": {"source": "a calculated one from the Materials Project", "space_group": "P2_1/c", "cell": {"a": 4.693, "b": 4.686, "c": 7.122, "beta": 99.48}, "sites": [["Ru", "2a", 0, 0, 0], ["P", "4e", 0.2159, 0.1908, 0.7484], ["P", "4e", 0.38, 0.6488, 0.0891]]}}, "values": {"formation_energy_eV_per_atom": -0.513, "energy_above_hull_meV_per_atom": 17, "cohesive_energy_eV_per_atom": 4.48, "band_gap_eV": 0.96, "gap_is_direct": false, "least_direct_gap_eV": 1.03, "density_g_per_cm3": 4.82, "volume_Å3_per_atom": 15.5, "magnetic_order": "none", "dimensions_of_bonding": 3, "is_polar": false, "nearest_neighbours_Å": {"P–P": 2.18, "Ru–P": 2.37}, "neighbours": {"Ru": "6 P (2 at 2.37, 2 at 2.38 and 2 at 2.43 Å) [RuP₆ octahedron, angles 81 to 99°]", "P1": "2 P at 2.18 and 2.19 Å and 2 Ru at 2.37 and 2.38 Å", "P2": "3 P (1 at 2.18, 1 at 2.19 and 1 at 2.31 Å) and 1 Ru at 2.43 Å"}, "lowest_mixture_of_other_formulas": [{"formula": "RuP3", "space_group": "P-1", "share_of_atoms": 0.8, "formation_energy_eV_per_atom": -0.606, "structure_is_from": "the Materials Project"}, {"formula": "P", "share_of_atoms": 0.2}], "energy_above_that_mixture_meV_per_atom": -28}, "measured": ["Measured: band gap 0.38 eV (r, CdP4 type, powder, 300 to 500 K, thermal gap, twice the resistivity activation energy, resistivity vs temperature).", "Measured: density 4.86 g/cm³ (r (CdP4 type), 298 K, X-ray density).", "Measured on P4Ru (P-1): volume 15.44 Å³/atom (diffraction)."], "notes_on_the_results": {"notes": ["Through its 6 P, Ru shares corners with 4 Ru (Ru–P–Ru 128°).", "The crystal lies 17 meV per atom above another structure of this formula, a measured one (COD 1534314) in space group P-1. That structure has a formation energy of −0.530 eV per atom and 15.6 Å³ per atom, and is listed with 15 atoms in its primitive cell. On its own mesh of k-points, that structure's gap is 1.4 eV in r²SCAN.", "No moments survive from a start with parallel spins.", "The band gap is indirect, from a point near k = (0.5, 0.46, 0) to the zone-boundary point k = (0.5, 0, 0). The least direct gap lies at a point near k = (0.25, 0.21, −0.39). Here k is in the reciprocal axes of the conventional cell.", "At its size, the gap in r²SCAN is typically 20 to 40% too narrow, by our tests, and can be under half the real one."]}, "run_times": {"relaxation_and_ground_state": ["r²SCAN single point, 2 runs (10 atoms): 10 s (60 k-points, spin-polarised) and 10 s (252 k-points) on 4 vCPUs (AMD EPYC).", "r²SCAN relaxation (10 atoms, 60 k-points, 5 steps): 6 s on 4 vCPUs (AMD EPYC).", "r²SCAN single point with band energies (10 atoms, 160 k-points, bands at 252 k-points): 6 s on 16 vCPUs (AMD EPYC).", "r²SCAN single point with band energies, 2 runs (10 atoms, 160 k-points): 9 s (bands at 77 k-points) and 9 s (bands at 64 k-points) on 4 vCPUs (AMD EPYC).", "Together these used 4.5 vCPU-minutes."]}}